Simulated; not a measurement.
{"formula": "Fe2MnSi", "space_group": "Fm-3m", "property": "relaxed structure and ground state", "method": {"name": "r²SCAN", "program": "ABINIT 10.8.3", "in_general": "The crystal is relaxed with density functional theory in ABINIT, a plane-wave PAW code, using r²SCAN, a meta-GGA functional, with spin. DFT starts from a learned potential's guess (PET-MAD or PET-OMat) where that lies near the starting structure, and from the starting structure too where the guess goes far. A few collinear magnetic orders are tried wherever a moment survives, and the relaxation keeps the starting symmetry unless such an order lowers it. All this is at 0 K, for perfectly ordered crystals, without zero-point energy, spin–orbit coupling, a Hubbard U or long-range dispersion forces. ABINIT's PAW files are the JTH set, which was made with PBE.", "caveats": ["In our tests r²SCAN made most magnetic metals' net moments too large, a few by over half. A weak moment can be several times too large, and even a large one may not be real.", "r²SCAN puts the magnetic metals Cr, Fe and Co too low in energy beside many of their compounds, so one that has been made can seem unstable, most of all where that element is among its competing phases. In our tests, the formation energies of CoSb, Co₂P, Zr₂Co, HfCo₂, FeGe, FeSi and Cr₃Si lay about 0.1 to 0.2 eV per atom above measured ones, but those of Pt's alloys with Cr or Fe (CrPt₃, FePt, FePt₃ and Fe₃Pt) lay about as far below."]}, "notes": ["r²SCAN puts the magnetic metals Cr, Fe and Co too low in energy beside many of their compounds, so one that has been made can seem unstable, most of all where that element is among its competing phases. In our tests, the formation energies of CoSb, Co₂P, Zr₂Co, HfCo₂, FeGe, FeSi and Cr₃Si lay about 0.1 to 0.2 eV per atom above measured ones, but those of Pt's alloys with Cr or Fe (CrPt₃, FePt, FePt₃ and Fe₃Pt) lay about as far below.", "In our tests r²SCAN made most magnetic metals' net moments too large, a few by over half. A weak moment can be several times too large, and even a large one may not be real."], "values": {"volume_Å3_per_atom": 10.79, "density_g_per_cm3": 7.49, "formation_energy_eV_per_atom": -0.177, "band_gap_eV": 0.0, "magnetic_order": "antiferromagnetic", "net_spin_moment_μB_per_formula_unit": 0.0, "largest_atomic_spin_moment_μB": 2.76}, "structure": {"cell": {"a": 5.568}, "sites": [["Fe", "8c", 0.25, 0.25, 0.25], ["Mn", "4a", 0, 0, 0], ["Si", "4b", 0.5, 0.5, 0.5]], "relaxed_in": "r²SCAN", "starting_structure": "a calculated one from the Materials Project", "before_relaxation": {"space_group": "Fm-3m", "cell": {"a": 5.547}, "sites": [["Fe", "8c", 0.25, 0.25, 0.25], ["Mn", "4a", 0, 0, 0], ["Si", "4b", 0.5, 0.5, 0.5]]}}, "notes_on_the_results": {"notes": ["Relaxed Fe₂MnSi: space group Fm-3m, 4 atoms in the primitive cell, 10.79 Å³ per atom, 7.49 g/cm³", "Neighbours: Fe has 4 Si at 2.41 Å, 4 Mn at 2.41 Å and 6 Fe at 2.78 Å. Mn has 8 Fe at 2.41 Å and 6 Si at 2.78 Å. Si has 8 Fe at 2.41 Å and 6 Mn at 2.78 Å. The shortest Mn–Mn distance is 3.94 Å and Si–Si 3.94 Å.", "Formation energy: −0.177 eV per atom, from ferromagnetic bcc Fe (space group Im-3m), antiferromagnetic δ-Mn (space group Im-3m, lower in r²SCAN than its usual form) and Si (space group Fd-3m).", "Magnetism: antiferromagnetic, with no net moment. Spins are opposed in 1/4 of the Fe–Mn pairs at 2.41 Å and in half of the Fe–Fe pairs at 2.78 Å. The moments within atomic spheres, whose radii are about 0.4 of each atom's shortest bond and so grow with it, are Fe ±0.89, Mn ±2.76 μB.", "This is the lowest state found from 13 collinear starts. On the structure relaxed from parallel spins, rougher runs with fewer k-points give the states these energies in meV per Fe or Mn atom, by the share of pairs that are opposed: this order (1/4 of Fe–Mn at 2.38 Å and half of Mn–Mn at 3.88 Å), −557; parallel (0.2 μB on Fe), −520; half of Fe–Mn at 2.38 Å and 2/3 of Mn–Mn at 3.88 Å (0.7 to 1.5 μB on Fe), −494; no moments, 0. With each relaxed and with the full k-points, this state lies 48 meV per Fe or Mn atom below parallel spins. The list leaves out further states, from −489 up.", "This order strains the crystal by up to 0.3% and shifts atoms by up to 0.03 Å, which is averaged out in the structure above.", "Band gap (r²SCAN): none, so it is a metal. The density of states at the Fermi level, averaged over about 0.1 eV, is 0.59 per eV per atom."]}, "run_times": {"this_calculation": ["ABINIT, r²SCAN single point, 19 runs: from 40 s (4 atoms, 8×8×8 k-mesh, light settings) to 2.4 h (8 atoms, 256 k-points, spin-polarised, light settings) on 16 vCPUs, summing to 6.6 h.", "The learned potential PET-OMat, finite-difference Hessian to precondition DFT's relaxation, 9 runs: from 7 s (4 atoms) to 9 s (8 atoms) on 4 vCPUs (Intel Xeon), summing to 70 s.", "ABINIT, r²SCAN relaxation, 11 runs: from 2.2 min (4 atoms, 432 k-points, 3 steps) to 52 min (8 atoms, 256 k-points, spin-polarised, 3 steps) on 16 vCPUs, summing to 3.2 h.", "ABINIT, r²SCAN single point with band energies (8 atoms, 500 k-points, bands at 150 k-points, spin-polarised): 51 min on 16 vCPUs (Intel Xeon).", "Together these used 171 vCPU-hours."]}}